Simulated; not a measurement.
{"formula": "V2AsN", "space_group": "P6_3/mmc", "property": "plasma frequency and Fermi velocity", "method": {"name": "r²SCAN", "program": "The DFT code and BoltzTraP2 26.3.1", "known_error": "In our tests on 28 metals, its plasma frequencies missed the measured ones by 13% in the median and were mostly too high, most of all in the magnets Fe and FeSn, at 1.7 and 2.6 times the measured."}, "notes": ["BoltzTraP2 interpolated the bands from 425 irreducible k-points. The sums over the Fermi surface are at 300 K, without spin–orbit coupling. The plasma frequency is Drude's, unscreened. All electrons are taken to have one mean free path λ, which isn't calculated. Correlations that make electrons heavier are left out.", "These are the figures of the magnetic order that is given, and can change much with that order.", "The remaining notes are on the crystal's structure and ground state.", "r²SCAN can give a metal moments that are too large, or that the real one lacks, and can choose the wrong order."], "structure": {"cell": {"a": 3.108, "c": 11.43}, "sites": [["V", "4f", "1/3", "2/3", 0.5877], ["As", "2c", "1/3", "2/3", 0.25], ["N", "2a", 0, 0, 0]], "relaxed_in": "r²SCAN", "starting_structure": "a calculated one from the Open Quantum Materials Database"}, "values": {"plasma_frequency_eV": 2.59, "rms_fermi_velocity_1e5_m_per_s": 1.76, "resistivity_times_mean_free_path_1e-16_ohm_m2": 15.0, "lowest_plasma_frequency_eV": 2.5, "highest_plasma_frequency_eV": 2.78, "resistivity_times_mean_free_path_along_best_axis_1e-16_ohm_m2": 13.9, "resistivity_times_mean_free_path_along_worst_axis_1e-16_ohm_m2": 17.7}, "ground_state": {"method": "r²SCAN", "program": "dft", "energy_above_hull_meV_per_atom": 145, "magnetic_order": "antiferromagnetic"}, "notes_on_the_results": {"notes": ["The plasma frequency is 2.50 eV in the ab plane and 2.78 along c, with a root mean square of 2.59. On their own k-mesh, these sums have 1.00 states per eV and atom at the Fermi level.", "The resistivity times λ is 13.9 × 10⁻¹⁶ Ω m² in the ab plane and 17.7 along c, with a harmonic mean of 15.0."]}, "run_times": {"this_property": ["r²SCAN single point with band energies, 5 runs (8 atoms, 1,280 k-points, spin-polarised): from 9 s (bands at 81 k-points) to 35 s (bands at 320 k-points) on 16 vCPUs, summing to 85 s.", "BoltzTraP2, band interpolation and Boltzmann transport, 3 runs (8 atoms, 14 bands): from 7 s (81 irreducible k-points) to 10 s (425 irreducible k-points) on 4 vCPUs (AMD EPYC), summing to 25 s.", "Together these used 24 vCPU-minutes."]}}